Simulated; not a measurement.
{"formula": "SrB4O7", "space_group": "Pmn2_1", "property": "infrared spectrum", "method": {"name": "r²SCAN, from the harmonic vibrations at Γ and the Born charges", "program": "dft", "known_error": "In our tests of r²SCAN on 200 measured infrared and Raman lines of 41 crystals, half of the frequencies were within 1.6% and nine in ten within 7%, soft ones worst, but no intensity was compared with a measurement."}, "notes": ["By symmetry, the optical modes are 17A2, seen in Raman spectra alone; and 18A1 + 16B1 + 18B2, seen in both Raman and infrared spectra.", "Only a few kinds of bond are examined in naming a mode's motion, so it may also stretch others.", "The lines are at their harmonic, transverse frequencies. Stability away from Γ wasn't calculated. Intensities are areas, averaged over directions and for a mole of the formula as it's written. A relative one has the largest as 100, and is null where symmetry forbids the line. Brackets give the direction of the field that is absorbed. Only the main shares of the kinetic energy are given.", "The remaining notes are on the crystal's structure and ground state.", "The gap in r²SCAN is typically 20 to 30% too narrow, by our tests."], "caution": "Some of these results are doubtful; see the notes after them.", "structure": {"cell": {"a": 10.719, "b": 4.429, "c": 4.238}, "sites": [["Sr", "2a", 0, 0.2117, 0], ["B", "4b", 0.1217, 0.674, 0.4707], ["B", "4b", 0.249, 0.8218, 0.9954], ["O", "2a", 0, 0.7722, 0.5766], ["O", "4b", 0.1355, 0.7266, 0.1346], ["O", "4b", 0.1414, 0.357, 0.5421], ["O", "4b", 0.2223, 0.868, 0.6383]], "relaxed_in": "r²SCAN", "starting_structure": "a measured one from the Crystallography Open Database"}, "values": {"infrared_active_lines": 52, "strongest_line_cm-1": 1012, "its_intensity_km_per_mol": 1708, "total_intensity_km_per_mol": 11781, "highest_polar_longitudinal_frequency_cm-1": 1347, "lines": [{"frequency_cm-1": 100, "symmetry": "A1 (∥ c)", "relative_intensity": 0, "raman_active": true, "kinetic_energy": "Sr 94%"}, {"frequency_cm-1": 114, "symmetry": "B2 (∥ b)", "relative_intensity": 0, "raman_active": true, "kinetic_energy": "Sr 97%"}, {"frequency_cm-1": 137, "symmetry": "B2 (∥ b)", "relative_intensity": 8, "raman_active": true, "kinetic_energy": "Sr 62%, O 29%"}, {"frequency_cm-1": 146, "symmetry": "A1 (∥ c)", "relative_intensity": 8, "raman_active": true, "kinetic_energy": "Sr 63%, O 29%"}, {"frequency_cm-1": 153, "symmetry": "A2", "relative_intensity": null, "raman_active": true, "kinetic_energy": "Sr 79%, O 16%"}, {"frequency_cm-1": 156, "symmetry": "B1 (∥ a)", "relative_intensity": 9, "raman_active": true, "kinetic_energy": "Sr 60%, O 31%"}, {"frequency_cm-1": 166, "symmetry": "B1 (∥ a)", "relative_intensity": 0, "raman_active": true, "kinetic_energy": "O 72%, B 25%"}, {"frequency_cm-1": 178, "symmetry": "A2", "relative_intensity": null, "raman_active": true, "kinetic_energy": "O 58%, B 22%, Sr 20%"}, {"frequency_cm-1": 260, "symmetry": "B2 (∥ b)", "relative_intensity": 0, "raman_active": true, "kinetic_energy": "O 88%"}, {"frequency_cm-1": 261, "symmetry": "A2", "relative_intensity": null, "raman_active": true, "kinetic_energy": "O 90%"}, {"frequency_cm-1": 280, "symmetry": "A1 (∥ c)", "relative_intensity": 0, "raman_active": true, "kinetic_energy": "O 87%"}, {"frequency_cm-1": 281, "symmetry": "B1 (∥ a)", "relative_intensity": 0, "raman_active": true, "kinetic_energy": "O 97%"}, {"frequency_cm-1": 283, "symmetry": "B2 (∥ b)", "relative_intensity": 0, "raman_active": true, "kinetic_energy": "O 81%, B 18%"}, {"frequency_cm-1": 293, "symmetry": "A1 (∥ c)", "relative_intensity": 0, "raman_active": true, "kinetic_energy": "O 83%, B 17%"}, {"frequency_cm-1": 301, "symmetry": "B2 (∥ b)", "relative_intensity": 1, "raman_active": true, "kinetic_energy": "O 85%"}, {"frequency_cm-1": 325, "symmetry": "A2", "relative_intensity": null, "raman_active": true, "kinetic_energy": "O 90%"}, {"frequency_cm-1": 362, "symmetry": "A1 (∥ c)", "relative_intensity": 2, "raman_active": true, "kinetic_energy": "O 92%"}, {"frequency_cm-1": 419, "symmetry": "A2", "relative_intensity": null, "raman_active": true, "kinetic_energy": "O 92%"}, {"frequency_cm-1": 432, "symmetry": "A1 (∥ c)", "relative_intensity": 0, "raman_active": true, "kinetic_energy": "O 97%"}, {"frequency_cm-1": 444, "symmetry": "B1 (∥ a)", "relative_intensity": 0, "raman_active": true, "kinetic_energy": "O 80%, B 20%"}, {"frequency_cm-1": 448, "symmetry": "B2 (∥ b)", "relative_intensity": 0, "raman_active": true, "kinetic_energy": "O 90%"}, {"frequency_cm-1": 490, "symmetry": "A1 (∥ c)", "relative_intensity": 0, "raman_active": true, "kinetic_energy": "O 87%"}, {"frequency_cm-1": 500, "symmetry": "A2", "relative_intensity": null, "raman_active": true, "kinetic_energy": "O 62%, B 38%"}, {"frequency_cm-1": 513, "symmetry": "B1 (∥ a)", "relative_intensity": 0, "raman_active": true, "kinetic_energy": "O 95%"}, {"frequency_cm-1": 517, "symmetry": "B2 (∥ b)", "relative_intensity": 1, "raman_active": true, "kinetic_energy": "O 94%"}, {"frequency_cm-1": 534, "symmetry": "A2", "relative_intensity": null, "raman_active": true, "kinetic_energy": "O 68%, B 32%"}, {"frequency_cm-1": 554, "symmetry": "B2 (∥ b)", "relative_intensity": 3, "raman_active": true, "kinetic_energy": "O 94%"}, {"frequency_cm-1": 579, "symmetry": "A1 (∥ c)", "relative_intensity": 0, "raman_active": true, "kinetic_energy": "O 76%, B 24%"}, {"frequency_cm-1": 608, "symmetry": "B1 (∥ a)", "relative_intensity": 0, "raman_active": true, "kinetic_energy": "O 89%"}, {"frequency_cm-1": 617, "symmetry": "A2", "relative_intensity": null, "raman_active": true, "kinetic_energy": "O 71%, B 29%"}, {"frequency_cm-1": 625, "symmetry": "B2 (∥ b)", "relative_intensity": 4, "raman_active": true, "kinetic_energy": "O 88%"}, {"frequency_cm-1": 633, "symmetry": "A1 (∥ c)", "relative_intensity": 0, "raman_active": true, "kinetic_energy": "O 83%, B 17%"}, {"frequency_cm-1": 635, "symmetry": "A1 (∥ c)", "relative_intensity": 23, "raman_active": true, "kinetic_energy": "B 55%, O 45%", "motion": "stretches B–O"}, {"frequency_cm-1": 638, "symmetry": "A2", "relative_intensity": null, "raman_active": true, "kinetic_energy": "B 75%, O 25%", "motion": "stretches B–O"}, {"frequency_cm-1": 646, "symmetry": "B1 (∥ a)", "relative_intensity": 12, "raman_active": true, "kinetic_energy": "B 70%, O 29%", "motion": "stretches B–O"}, {"frequency_cm-1": 655, "symmetry": "B1 (∥ a)", "relative_intensity": 8, "raman_active": true, "kinetic_energy": "O 64%, B 36%"}, {"frequency_cm-1": 704, "symmetry": "A1 (∥ c)", "relative_intensity": 10, "raman_active": true, "kinetic_energy": "O 54%, B 46%"}, {"frequency_cm-1": 714, "symmetry": "A2", "relative_intensity": null, "raman_active": true, "kinetic_energy": "O 67%, B 33%", "motion": "stretches B–O"}, {"frequency_cm-1": 721, "symmetry": "B2 (∥ b)", "relative_intensity": 15, "raman_active": true, "kinetic_energy": "B 59%, O 41%", "motion": "stretches B–O"}, {"frequency_cm-1": 734, "symmetry": "A1 (∥ c)", "relative_intensity": 85, "raman_active": true, "kinetic_energy": "O 53%, B 47%", "motion": "stretches B–O"}, {"frequency_cm-1": 749, "symmetry": "A2", "relative_intensity": null, "raman_active": true, "kinetic_energy": "O 70%, B 30%", "motion": "stretches B–O"}, {"frequency_cm-1": 778, "symmetry": "B1 (∥ a)", "relative_intensity": 6, "raman_active": true, "kinetic_energy": "O 54%, B 46%", "motion": "stretches B–O"}, {"frequency_cm-1": 787, "symmetry": "B2 (∥ b)", "relative_intensity": 83, "raman_active": true, "kinetic_energy": "O 50%, B 50%", "motion": "stretches B–O"}, {"frequency_cm-1": 795, "symmetry": "B1 (∥ a)", "relative_intensity": 7, "raman_active": true, "kinetic_energy": "O 86%", "motion": "stretches B–O"}, {"frequency_cm-1": 798, "symmetry": "A2", "relative_intensity": null, "raman_active": true, "kinetic_energy": "O 87%"}, {"frequency_cm-1": 809, "symmetry": "A1 (∥ c)", "relative_intensity": 5, "raman_active": true, "kinetic_energy": "O 89%"}, {"frequency_cm-1": 812, "symmetry": "B2 (∥ b)", "relative_intensity": 0, "raman_active": true, "kinetic_energy": "O 97%"}, {"frequency_cm-1": 886, "symmetry": "B1 (∥ a)", "relative_intensity": 21, "raman_active": true, "kinetic_energy": "O 65%, B 34%", "motion": "stretches B–O"}, {"frequency_cm-1": 888, "symmetry": "A1 (∥ c)", "relative_intensity": 9, "raman_active": true, "kinetic_energy": "O 51%, B 49%", "motion": "stretches B–O"}, {"frequency_cm-1": 893, "symmetry": "B2 (∥ b)", "relative_intensity": 44, "raman_active": true, "kinetic_energy": "O 73%, B 27%", "motion": "stretches B–O"}, {"frequency_cm-1": 930, "symmetry": "A2", "relative_intensity": null, "raman_active": true, "kinetic_energy": "B 60%, O 40%", "motion": "stretches B–O"}, {"frequency_cm-1": 932, "symmetry": "B1 (∥ a)", "relative_intensity": 1, "raman_active": true, "kinetic_energy": "B 72%, O 28%", "motion": "stretches B–O"}, {"frequency_cm-1": 950, "symmetry": "B2 (∥ b)", "relative_intensity": 24, "raman_active": true, "kinetic_energy": "B 85%, O 15%", "motion": "stretches B–O"}, {"frequency_cm-1": 967, "symmetry": "B2 (∥ b)", "relative_intensity": 2, "raman_active": true, "kinetic_energy": "B 58%, O 42%", "motion": "stretches B–O"}, {"frequency_cm-1": 972, "symmetry": "B1 (∥ a)", "relative_intensity": 28, "raman_active": true, "kinetic_energy": "B 62%, O 38%", "motion": "stretches B–O"}, {"frequency_cm-1": 988, "symmetry": "A1 (∥ c)", "relative_intensity": 61, "raman_active": true, "kinetic_energy": "B 61%, O 39%", "motion": "stretches B–O"}, {"frequency_cm-1": 995, "symmetry": "A2", "relative_intensity": null, "raman_active": true, "kinetic_energy": "B 62%, O 38%", "motion": "stretches B–O"}, {"frequency_cm-1": 1012, "symmetry": "B1 (∥ a)", "relative_intensity": 100, "raman_active": true, "kinetic_energy": "B 54%, O 46%", "motion": "stretches B–O"}, {"frequency_cm-1": 1045, "symmetry": "A1 (∥ c)", "relative_intensity": 0, "raman_active": true, "kinetic_energy": "B 88%", "motion": "stretches B–O"}, {"frequency_cm-1": 1058, "symmetry": "B2 (∥ b)", "relative_intensity": 22, "raman_active": true, "kinetic_energy": "B 82%, O 18%", "motion": "stretches B–O"}, {"frequency_cm-1": 1061, "symmetry": "B1 (∥ a)", "relative_intensity": 2, "raman_active": true, "kinetic_energy": "B 57%, O 43%", "motion": "stretches B–O"}, {"frequency_cm-1": 1064, "symmetry": "B2 (∥ b)", "relative_intensity": 20, "raman_active": true, "kinetic_energy": "B 67%, O 33%", "motion": "stretches B–O"}, {"frequency_cm-1": 1071, "symmetry": "A2", "relative_intensity": null, "raman_active": true, "kinetic_energy": "O 51%, B 49%", "motion": "stretches B–O"}, {"frequency_cm-1": 1104, "symmetry": "A2", "relative_intensity": null, "raman_active": true, "kinetic_energy": "B 72%, O 28%", "motion": "stretches B–O"}, {"frequency_cm-1": 1114, "symmetry": "A1 (∥ c)", "relative_intensity": 0, "raman_active": true, "kinetic_energy": "B 77%, O 23%", "motion": "stretches B–O"}, {"frequency_cm-1": 1153, "symmetry": "A1 (∥ c)", "relative_intensity": 19, "raman_active": true, "kinetic_energy": "B 51%, O 49%", "motion": "stretches B–O"}, {"frequency_cm-1": 1169, "symmetry": "A2", "relative_intensity": null, "raman_active": true, "kinetic_energy": "B 53%, O 47%", "motion": "stretches B–O"}, {"frequency_cm-1": 1219, "symmetry": "B1 (∥ a)", "relative_intensity": 42, "raman_active": true, "kinetic_energy": "B 64%, O 36%", "motion": "stretches B–O"}, {"frequency_cm-1": 1346, "symmetry": "B2 (∥ b)", "relative_intensity": 0, "raman_active": true, "kinetic_energy": "B 67%, O 33%", "motion": "stretches B–O"}]}, "ground_state": {"method": "r²SCAN", "program": "dft", "energy_above_hull_meV_per_atom": 0, "magnetic_order": "none"}, "notes_on_the_results": {"notes": ["The second strongest line, at 734 cm⁻¹, is 85% as strong as the strongest, so a small error could make them change places.", "The Born charges, as means over directions and each element's atoms, are 2.60 for Sr, 2.53 for B and −1.82 for O. A line's dipole needn't follow from the mean Born charges, since their principal values run from −2.67 to −1.12 for O."]}, "run_times": {"this_property": ["r²SCAN DFPT Γ-point phonons, permittivity and Born charges with their ground state (24 atoms, 60 k-points, further k-points of its own for the field's response): 2.2 min on 4 vCPUs (AMD EPYC 9R45)."]}}